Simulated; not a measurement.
{"subject": "Diffusion of one O adatom on fcc Co(100)", "series": ["Adatoms on fcc Co(100), in which the adatom changes", "O adatoms on metals' fcc (100) faces, in which the substrate's metal changes"], "substrate": "The cell has Co₈₀ and one adatom, in 10.06 × 10.06 Å at 90°, and is 22.8 Å high. It was cut from the fcc crystal (a = 3.557 Å in RPBE), with close-packed rows along x, and its lowest 32 atoms are held. In RPBE the slab's moments of over 0.3 μB are all parallel. The clean slab was relaxed in each semilocal method, also from one random shake, which found nothing lower by over 0.02 eV. No other reconstruction was tried, whatever the real face does.", "method": {"RPBE": "Plane-wave PAW in the DFT code, with a cutoff of 510 eV (the middle of a smooth one), 3 × 3 k-points centred on Γ, Gaussian smearing of 0.15 eV extrapolated to zero, and a dipole correction. Spin is collinear, with a free moment. Each site and saddle is converged to 0.03 eV/Å on DFT's own forces, and each saddle's DFT curvature along its path is negative or nearly zero, unless a doubt says otherwise. Forces had an SCF tolerance of 1e-6 eV an atom, which is looser than the default. Each energy had the default, and the program's search for lower electronic states. In a magnetic slab that search keeps the order of the slab's moments.", "r²SCAN+rVV10": "Converged in the same way at its own lattice constant (-1.5%), with a cutoff of 570 eV. Its points began at RPBE's, and it had no search of its own for other sites or paths.", "search": "The learned potential PET-MAD-S v1.6.0, corrected to this case's 17 RPBE points, proposed the structures. From 5 unlike places it found 1 site and traced 1 path between sites. Exchange with the surface's atoms isn't covered. Every energy here is DFT's, but which sites a saddle joins, and the stability of each point in other directions, rest on that corrected potential.", "left_out": "The energies have no zero-point or thermal part, and no spin–orbit coupling. The cell is neutral, and the surface has no defects but those named."}, "known_errors": ["Against 87 measured barriers on flat faces, mostly of metals, r²SCAN+rVV10's median error is 26% (0.08 eV), more often too high than too low, which misses our mark of 20%. Between cases that share an adatom or a substrate and differ by over 0.1 eV, it has the right order in 169 of 186 pairs, with a mean error of 47% of the mean difference. The measurements have errors too, and those of different laboratories sometimes differ severalfold. On the 67 that all three have, the median errors are 25% in r²SCAN+rVV10, 26% in PBEsol and 19% in RPBE.", "Against 26 measured adsorption energies of metal atoms, nearly all on metals, r²SCAN+rVV10's median error is 26% (0.53 eV; always guessing the measured median gives 15%), and it binds too strongly in 21. That misses our mark of 10%.", "A harder search from other starts, begun on another potential, was made for 24 random cases of this sort. It changed none of 31 barriers by over 0.03 eV, and 2 more had a value in only one of the searches. Rearranged structures are only met by chance, and it met one over 0.1 eV below the usual search's lowest in 1 of those cases. In one its lowest site was 1.6 eV (20%) higher.", "In 15 random cases on flat metals, two more layers with a finer k-mesh and more vacuum changed barriers by a mean of 0.01 eV (2% of their mean size) and at most 0.03 eV, and adsorption energies by a mean of 0.04 eV (1% or less of their mean size) and at most 0.14 eV. In 1 case the larger cell gave no barrier. In one more the two cells' lowest sites were unlike structures, 2.8 eV apart.", "In 11 random cases on flat metals, a wider cell changed barriers by a mean of 0.01 eV (3% of their mean size) and at most 0.07 eV, and adsorption energies by a mean of 0.04 eV (1% of their mean size) and at most 0.11 eV. In one more the two cells' lowest sites were unlike structures, 1.1 eV apart."], "meanings": "An adsorption energy is from the clean slab and the free atom, and is negative where the atom binds. A barrier for hopping is the highest saddle on the lowest route that was found from the adatom's lowest site to a copy of it, less that site's energy. A structure counts as rearranged, and not as a site, if an atom of the slab has left its place, or if the adatom lies over 2 Å below where it would touch the slab from above (by covalent radii).", "energies_eV": {"barrier for hopping, in the easiest direction": {"RPBE": 0.555, "r²SCAN+rVV10": 0.915}, "adsorption energy": {"RPBE": -5.414, "r²SCAN+rVV10": -6.004}}, "rates_per_second": {"about": "At 25, 100, 250 and 400 °C, for crossing one copy of that saddle from the site that its barrier counts from, by transition-state theory with no tunnelling or recrossing. Every method takes RPBE's prefactors, which treat the adatom alone, on a held slab, as a quantum harmonic oscillator. The prefactors haven't been checked against measurements, and an error of 0.1 eV in a barrier changes a rate 49-fold at 25 °C and 5.6-fold at 400 °C.", "hopping, in the easiest direction": {"prefactor": "4.0e12, 4.2e12, 4.3e12, 4.4e12 (from vibrations of 8.5, 8.6 and 10.5 THz at the site, and 10.9 and 15.8 THz across the saddle)", "RPBE": "1.7e3, 1.3e5, 1.9e7, 3.1e8", "r²SCAN+rVV10": "1.4e-3, 1.8e0, 6.6e3, 6.2e5"}}, "routes_in_RPBE": {"barrier for hopping, in the easiest direction": "Routes of this height span the whole plane. On the corrected potential one of them has 1 move, of 2.5 Å, and advances by (0.0, 2.5) Å."}, "sites_and_saddles_in_RPBE": {"lowest site": {"place": "a fourfold hollow", "nearest_neighbours_A": "4 Co at 2.00", "height_over_the_clean_slab's_outermost_atom_A": 0.96, "most_displaced_atom_of_the_slab": "Co, by 0.08 Å", "adatom's_Bader_charge_e": -1.06, "adatom's_Hirshfeld_moment_muB_along_the_top_layer's": 0.22, "change_in_the_work_function_eV": 0.06, "atoms_around_the_adatom_A": "O 0.00 0.00 0.00; Co 1.26 1.26 -0.90; Co -1.26 1.26 -0.90; Co -1.26 -1.26 -0.90; Co 1.26 -1.26 -0.90; Co 0.00 0.00 -2.75; Co 0.00 2.50 -2.66; Co -2.50 0.00 -2.66; Co 2.50 0.00 -2.66; Co 0.00 -2.50 -2.66; Co -1.26 3.77 -0.97; Co 1.26 3.77 -0.97; Co -3.77 -1.26 -0.97; Co 3.77 1.26 -0.97; Co -3.77 1.26 -0.97; Co 1.26 -3.77 -0.97; Co -1.26 -3.77 -0.97; Co 3.77 -1.26 -0.97"}, "saddle of the hop": {"energy_over_the_lowest_site_eV": 0.555, "place": "a bridge", "nearest_neighbours_A": "2 Co at 1.81", "height_over_the_clean_slab's_outermost_atom_A": 1.42, "most_displaced_atom_of_the_slab": "Co, by 0.13 Å", "adatom's_Bader_charge_e": -0.9, "adatom's_Hirshfeld_moment_muB_along_the_top_layer's": 0.33, "change_in_the_work_function_eV": 0.28, "adatom's_rough_share_of_the_motion_along_the_path": 0.98, "atoms_around_the_adatom_A": "O 0.00 0.00 0.00; Co -1.27 0.06 -1.29; Co 1.27 0.06 -1.29; Co -1.27 -2.50 -1.45; Co 1.27 -2.50 -1.45; Co -1.27 2.61 -1.45; Co 1.27 2.61 -1.45; Co 0.00 -1.18 -3.12; Co 0.00 1.29 -3.11; Co -3.76 0.06 -1.43; Co 3.76 0.06 -1.43; Co -2.51 -1.19 -3.12; Co 2.51 -1.19 -3.12"}}, "clean_surface": {"work_function_eV": {"RPBE": 4.36, "r²SCAN+rVV10": 4.43}, "top_layer's_d_band_centre_from_the_Fermi_level_eV": {"RPBE": {"Co": -1.45}}, "largest_Hirshfeld_moment_of_an_atom_muB": {"RPBE": 1.9, "r²SCAN+rVV10": 1.97}}, "free_atom": {"moment_muB": {"RPBE": 2.0, "r²SCAN+rVV10": 2.0}}, "run_times": ["r²SCAN+rVV10 relaxation of a bulk metal in the DFT code (1 atoms): 13 s on 8 vCPUs (AMD EPYC).", "r²SCAN+rVV10 relaxation of a clean slab (80 atoms): 447 s on 16 vCPUs (AMD EPYC).", "RPBE relaxation of a bulk metal in the DFT code (1 atoms): 6 s on 8 vCPUs (AMD EPYC).", "RPBE relaxation of a clean slab, 2 runs (80 atoms): 51 to 376 s each on 16 vCPUs (AMD EPYC, Intel Xeon).", "search for sites and paths on the learned potential PET-MAD-S v1.6.0 (81 atoms): 127 s on 8 vCPUs (Intel Xeon).", "RPBE single points that steer the search in the DFT code, 2 runs (81 atoms): 16 s each on one H100.", "search for sites and paths on the learned potential PET-MAD-S v1.6.0, corrected to the DFT points so far, 3 runs (81 atoms): 147 to 234 s each on 8 vCPUs (AMD EPYC, Intel Xeon).", "RPBE points that settle a minimum, and its search for lower states, in the DFT code, 2 runs (81 atoms): 33 to 44 s each on one H100.", "RPBE points that settle a saddle, and its search for lower states, in the DFT code (81 atoms): 90 s on one H100.", "RPBE single point of a clean slab, with the search for lower states, in the DFT code (80 atoms): 30 s on one H100.", "RPBE states of a free atom in the DFT code (1 atoms): 16 s on 8 vCPUs (AMD EPYC).", "RPBE single points for the adatom's vibrations in the DFT code, 2 runs (81 atoms): 29 to 58 s each on one H100.", "r²SCAN+rVV10 single point of a clean slab, with the search for lower states, in the DFT code (80 atoms): 1,002 s on 16 vCPUs (Intel Xeon).", "r²SCAN+rVV10 states of a free atom in the DFT code (1 atoms): 51 s on 8 vCPUs (AMD EPYC).", "r²SCAN+rVV10 points that settle a minimum, and its search for lower states, in the DFT code (81 atoms): 54 s on one H100.", "r²SCAN+rVV10 points that settle a saddle, and its search for lower states, in the DFT code (81 atoms): 183 s on one H100."]}